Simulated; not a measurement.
{"formula": "CaSO4", "space_group": "P2_1/c", "property": "band gap under pressure", "method": {"name": "r²SCAN, from cells of slightly less and more volume with the shape and atoms relaxed, at 0 K", "program": "dft", "known_error": "In our tests of r²SCAN on nine mostly stiff crystals without moments, the gap's dE/d ln V was on average 1.0 eV from the measured one and its dE/dP 7 meV per GPa, though a soft crystal's error per GPa can be many times that."}, "notes": ["The remaining notes are on the crystal's structure and ground state.", "A real form can lie above another if it is made at high pressure or temperature. DFT can also misrank two forms, as r²SCAN puts rutile above anatase, and hcp Co above bcc.", "The gap in r²SCAN is typically 20 to 30% too narrow, by our tests."], "structure": {"cell": {"a": 6.357, "b": 6.893, "c": 8.092, "beta": 126.53}, "sites": [["Ca", "4e", 0.1847, 0.1555, 0.2809], ["S", "4e", 0.3104, 0.662, 0.1965], ["O", "4e", 0.1306, 0.6678, 0.6205], ["O", "4e", 0.1944, 0.5096, 0.2481], ["O", "4e", 0.3329, 0.6011, 0.0324], ["O", "4e", 0.4214, 0.2096, 0.1253]], "relaxed_in": "r²SCAN", "starting_structure": "a calculated one from the Materials Project"}, "values": {"gap_slope_with_pressure_meV_per_GPa": 86.8, "gap_slope_with_log_volume_eV": -6.53, "least_direct_gap_slope_with_log_volume_eV": -6.53, "hydrostatic_bulk_modulus_GPa": 75.3}, "measured": ["Measured on CaSO4 (anhydrite, Cmcm): bulk modulus 56.1 GPa (adiabatic).", "Measured on CaSO4 (anhydrite, Cmcm): bulk modulus 56.1 GPa (isotropic polycrystal average)."], "ground_state": {"method": "r²SCAN", "program": "dft", "energy_above_hull_meV_per_atom": 14, "band_gap_eV": 7.04, "magnetic_order": "none"}, "notes_on_the_results": {"notes": ["With 2% less and more volume (steps of 0.02 in ln V), and the shape and atoms relaxed, the pressure changes by +1.59 and −1.42 GPa, which is a bulk modulus of 75.3 GPa. Each 1% of volume changes a by 0.26%, b by 0.32% and c by 0.26%, and the angles too.", "The r²SCAN gap changes by +132 meV when squeezed and by −129 meV when stretched, so dE/d ln V is −6.53 eV and dE/dP is 86.8 meV per GPa.", "The gap stays direct, so the least direct gap has nearly the same slope.", "The remaining notes are on the crystal's structure and ground state.", "The crystal lies 14 meV per atom above another structure of this formula, a measured one (COD 9017811) in space group Cmcm."]}, "run_times": {"this_property": ["r²SCAN relaxation in a fixed cell, 9 runs (24 atoms, 144 k-points): from 7 s (1 step) to 31 s (5 steps) on 16 vCPUs (AMD EPYC), summing to 3.2 min.", "r²SCAN single point with band energies, 3 runs (24 atoms, 36 k-points, bands at 59 k-points): 10 to 11 s each on 16 vCPUs (AMD EPYC), summing to 32 s.", "Together these used 60 vCPU-minutes."]}}